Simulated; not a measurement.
{"formula": "MgNH", "space_group": "P6/m", "property": "relaxed structure and formation energy", "method": {"name": "r²SCAN", "program": "dft", "known_error": "On compounds other than oxides and halides in our tests, it missed measured formation enthalpies by 0.06 eV per atom and volumes by 1.6% on average. Its competing phases and elements may have used one too. Put on one zero, their energies agreed within 0.13 meV per atom in nine of ten, but about one magnetic run in fifty ended in another state."}, "notes": ["A learned potential took the relaxation's first steps, and DFT finished it. No distortion of lower symmetry was looked for, except any that an order of spins or orbitals brings, so the crystal may be unstable against one.", "The hull is built from a list of measured and predicted phases of these elements, in the same method. Most of those were relaxed by a learned potential and then loosely by DFT, which in a few left the potential's cell as it was.", "The formation energy leaves out zero-point energy, which matters with so much hydrogen, and in our tests those of compounds rich in N–H bonds lay 0.06 to 0.19 eV per atom below their measured enthalpies.", "A label such as Mg1 counts that element's sites, in the structure's order.", "The formation energy is relative to hcp Mg, N₂ molecules and H₂ molecules.", "A real form can lie above another if it is made at high pressure or temperature. DFT can also misrank two forms, as r²SCAN puts rutile above anatase, and hcp Co above bcc.", "The gap in r²SCAN is typically 20 to 30% too narrow, by our tests."], "values": {"formation_energy_eV_per_atom": -0.74, "energy_above_hull_meV_per_atom": 6, "cohesive_energy_eV_per_atom": 3.69, "band_gap_eV": 2.75, "gap_is_direct": false, "least_direct_gap_eV": 2.79, "density_g_per_cm3": 1.84, "volume_Å3_per_atom": 11.82, "magnetic_order": "none", "dimensions_of_bonding": 3, "is_polar": false, "nearest_neighbours_Å": {"N–H": 1.02, "Mg–N": 2.08}, "neighbours": {"Mg1": "4 N (2 at 2.08, 1 at 2.09 and 1 at 2.15 Å) [MgN₄, with angles of 94, 98, 116 and 125°]", "Mg2": "4 N (3 at 2.10 and 1 at 2.15 Å) [MgN₄, with angles of 97, 111, 118 and 122°]", "N1": "1 H at 1.02 Å and 4 Mg (1 at 2.09, 2 at 2.10 and 1 at 2.15 Å)", "N2": "1 H at 1.03 Å and 4 Mg (2 at 2.08, 1 at 2.10 and 1 at 2.15 Å)", "H1": "1 N at 1.02 Å, facing 1 N at 2.69 Å (N–H···N 152°)", "H2": "1 N at 1.03 Å"}, "shortest_distances_of_other_pairs_Å": {"Mg–Mg": 2.8}, "lowest_mixture_of_other_formulas": [{"formula": "Mg(NH2)2", "space_group": "I4_1/acd", "share_of_atoms": 0.583, "formation_energy_eV_per_atom": -0.589}, {"formula": "Mg3N2", "space_group": "Ia-3", "share_of_atoms": 0.417, "formation_energy_eV_per_atom": -0.922, "structure_is_from": "the Materials Project"}], "energy_above_that_mixture_meV_per_atom": -12}, "measured": ["Measured at 300 K: a = 11.580 Å and c = 3.681 Å (Dolci et al., Inorganic Chemistry, 2010; COD 4324382). The relaxed volume is 0.5% smaller. In the measured cell, the relaxed fractional coordinates put every atom within 0.06 Å of its measured place.", "Measured: volume 11.87 Å³/atom (300 K, diffraction)."], "structure": {"cell": {"a": 11.551, "c": 3.683}, "sites": [["Mg", "6j", 0.0709, 0.4269, 0], ["Mg", "6k", 0.1342, 0.7181, 0.5], ["N", "6j", 0.1376, 0.632, 0], ["N", "6k", 0.0756, 0.3459, 0.5], ["H", "6j", 0.2377, 0.6649, 0], ["H", "6k", 0.0571, 0.2493, 0.5]], "relaxed_in": "r²SCAN", "before_relaxation": {"source": "a measured one from the Crystallography Open Database", "space_group": "P6/m", "cell": {"a": 11.58, "c": 3.681}, "sites": [["Mg", "6j", 0.0715, 0.4279, 0], ["Mg", "6k", 0.1323, 0.7163, 0.5], ["N", "6j", 0.1367, 0.6321, 0], ["N", "6k", 0.0762, 0.3483, 0.5], ["H", "6j", 0.2334, 0.6607, 0], ["H", "6k", 0.0598, 0.255, 0.5]]}}, "notes_on_the_results": {"notes": ["Through its 4 N, Mg1 shares edges with 3 Mg, and corners with 6 Mg (Mg–N–Mg 96 to 125°). Through its 4 N, Mg2 shares edges with 2 Mg, and corners with 8 Mg (Mg–N–Mg 96 to 178°).", "The crystal lies 6 meV per atom above another structure of this formula, one from our own calculations in space group Pnma. That structure has a formation energy of −0.747 eV per atom and 10.0 Å³ per atom, and is listed with 12 atoms in its primitive cell. On its own mesh of k-points, that structure's gap is 2.9 eV in r²SCAN.", "The relaxed crystal is itself among the listed phases, one from the Materials Project, and the Materials Project or the COD lists a sample in its space group.", "No moments survive from a start with parallel spins.", "The band gap is indirect, from K to Γ. The least direct gap lies at Γ."]}, "run_times": {"relaxation_and_ground_state": ["The learned potential PET-MAD, first guess at the structure, which DFT may not use (36 atoms): 14 s on 4 vCPUs (AMD EPYC).", "r²SCAN single point (36 atoms, 28 k-points, spin-polarised): 20 s on 4 vCPUs (AMD EPYC).", "r²SCAN single point (36 atoms, 160 k-points): 9 s on 16 vCPUs (AMD EPYC).", "r²SCAN relaxation (36 atoms, 28 k-points, 5 steps): 7 s on 16 vCPUs (AMD EPYC).", "r²SCAN single point with band energies, 3 runs (36 atoms, 24 k-points): from 8 s (bands at 18 k-points) to 10 s (bands at 44 k-points) on 16 vCPUs (AMD EPYC), summing to 26 s.", "Together these used 13 vCPU-minutes."]}}